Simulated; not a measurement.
{"formula": "Ra2CuWO6", "space_group": "I4/mmm", "property": "relaxed structure and formation energy", "method": {"name": "r²SCAN+U (U = 3 eV on Cu and 3 eV on W)", "program": "dft", "known_error": "On oxides, oxysalts and halides of mono- and divalent Cu in our tests, each left out of the fit of its elements' energies, it missed measured formation enthalpies by 0.02 eV per atom on average."}, "notes": ["A learned potential took the relaxation's first steps, and DFT finished it. No distortion of lower symmetry was looked for, except any that an order of spins or orbitals brings, so the crystal may be unstable against one.", "The values with spin–orbit coupling rest on a further run, with no atom moved and the spins started along c. All the others leave it out.", "The hull is built from a list of measured and predicted phases of these elements, in the same method. Most of those were relaxed by a learned potential and then loosely by DFT, which in a few left the potential's cell as it was.", "The energies of the metals with a U, and of O₂, F₂ and Cl₂, each have a shift that is fitted to measured formation enthalpies.", "A label such as O1 counts that element's sites, in the structure's order.", "The formation energy is relative to bcc Ra, Cu's fitted energy, W's fitted energy and O₂'s fitted energy.", "Our list of phases has no other structure of this formula, so none was compared.", "Nearly all the compounds of Ra from which the hull is built are copies of like elements' compounds, so a missing competing phase is likelier than usual.", "Radium has no stable isotope, so this crystal is radioactive.", "Its gap is called direct or indirect in the zone of the magnetic cell, which is twice as large as the crystal's primitive cell and folds its bands.", "The formation energy isn't corrected for spin–orbit coupling.", "In our tests on ten oxides and oxychlorides of divalent Cu, the gap in r²SCAN with a U missed measured ones by 0.4 eV on average, and was from 1.0 too narrow to 0.4 too wide.", "r²SCAN+U can choose the wrong magnetic order, or give one to a crystal that really has none."], "caution": "Some of these results are doubtful; see the notes after them.", "structure": {"cell": {"a": 5.6, "c": 9.065}, "sites": [["Ra", "4d", 0, 0.5, 0.25], ["Cu", "2a", 0, 0, 0], ["W", "2b", 0, 0, 0.5], ["O", "4e", 0, 0, 0.2892], ["O", "8h", 0.2545, 0.2545, 0]], "relaxed_in": "r²SCAN+U (U = 3 eV on Cu and 3 eV on W)", "before_relaxation": {"source": "a guess, made by putting other elements into another crystal's structure, with its cell estimated from like compounds, by learned potentials and a fit to DFT's volumes", "space_group": "I4/mmm", "cell": {"a": 5.83, "c": 8.5}, "sites": [["Ra", "4d", 0, 0.5, 0.25], ["Cu", "2a", 0, 0, 0], ["W", "2b", 0, 0, 0.5], ["O", "4e", 0, 0, 0.2731], ["O", "8h", 0.2658, 0.2658, 0]]}}, "values": {"formation_energy_eV_per_atom": -2.408, "energy_above_hull_meV_per_atom": 21, "band_gap_eV": 1.76, "gap_is_direct": false, "least_direct_gap_eV": 1.91, "density_g_per_cm3": 9.29, "volume_Å3_per_atom": 14.21, "magnetic_order": "antiferromagnetic", "kind_of_order_is_decided_in_this_method": true, "net_moment_μB_per_formula_unit": 0.0, "band_gap_with_spin_orbit_eV": 1.76, "dimensions_of_bonding": 3, "is_polar": false, "nearest_neighbours_Å": {"W–O": 1.91, "Cu–O": 2.02, "Ra–O": 2.82}, "neighbours": {"Ra": "12 O (4 at 2.82 and 8 at 3.01 Å) [RaO₁₂ cuboctahedron]", "Cu": "6 O (4 at 2.02 and 2 at 2.62 Å)", "W": "6 O (2 at 1.91 and 4 at 1.94 Å) [WO₆ octahedron]", "O1": "1 W at 1.91 Å, 1 Cu at 2.62 Å and 4 Ra at 2.82 Å", "O2": "1 W at 1.94 Å, 1 Cu at 2.02 Å (W–O–Cu 180°) and 4 Ra at 3.01 Å"}, "shortest_distances_of_other_pairs_Å": {"Ra–Cu": 3.6, "Ra–W": 3.6, "Ra–Ra": 3.96, "Cu–W": 3.96}, "lowest_mixture_of_other_formulas": [{"formula": "Ra2WO5", "space_group": "Pnma", "share_of_atoms": 0.8, "formation_energy_eV_per_atom": -2.834, "structure_is_by_analogy": true}, {"formula": "CuO", "space_group": "C2/c", "share_of_atoms": 0.2, "formation_energy_eV_per_atom": -0.813, "structure_is_from": "the Materials Project"}], "energy_above_that_mixture_meV_per_atom": 21}, "notes_on_the_results": {"notes": ["Through its 12 O, Ra shares faces with 6 Ra, 4 Cu and 4 W, and corners with 12 Ra. Through its 6 O, Cu shares faces with 8 Ra, and corners with 6 W. Through its 6 O, W shares faces with 8 Ra, and corners with 6 Cu.", "The relaxed crystal is itself among the listed phases, one built by analogy with a form of Ba₂CuWO₆.", "Occupations of the d shells' natural orbitals, out of 1 for each spin, with U = 3 eV on Cu and 3 eV on W: Cu, majority 1.00 × 2, 0.99 × 3 and minority 1.00 × 2, 0.99 × 2, 0.32; W, 0.40, 0.38, 0.36, 0.35 × 2 in both spins.", "The electrons with a U may settle in several states, and this is the lowest that a search found in this cell."]}, "run_times": {"relaxation_and_ground_state": ["The learned potential PET-MAD, first guess at the structure, which DFT may not use (10 atoms): 15 s on 4 vCPUs (AMD EPYC).", "r²SCAN+U single point, 11 runs: from 7 s (10 atoms, 75 k-points, light settings) to 72 s (20 atoms, 32 k-points, spin-polarised, light settings) on 4 vCPUs (Intel Xeon), summing to 7.3 min.", "r²SCAN+U single point (20 atoms, 128 k-points, spin-polarised): 59 s on 16 vCPUs (Intel Xeon).", "r²SCAN+U search for the lowest filling of the orbitals, 2 runs (spin-polarised, light settings): 38 s (20 atoms, 15 k-points) and 39 s (10 atoms, 16 k-points) on 4 vCPUs (Intel Xeon).", "r²SCAN+U relaxation (10 atoms, 5×5×5 k-mesh, spin-polarised, 13 steps): 2.9 min on 4 vCPUs (Intel Xeon).", "r²SCAN+U relaxation (10 atoms, 128 k-points, spin-polarised, 2 steps): 23 s on 16 vCPUs (Intel Xeon).", "r²SCAN+U single point with band energies, 4 runs (20 atoms, spin-polarised): from 22 s (24 k-points, bands at 11 k-points) to 54 s (128 k-points, bands at 81 k-points) on 16 vCPUs (Intel Xeon), summing to 2.6 min.", "r²SCAN+U+SOC single point with band energies (20 atoms, 24 k-points, bands at 11 k-points): 97 s on 16 vCPUs (Intel Xeon).", "Together these used 2.3 vCPU-hours."]}}